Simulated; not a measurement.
{"formula": "NiVO4", "space_group": "Cm", "property": "Bader charges", "method": {"name": "r²SCAN+U (U = 2.4 eV on Ni and 1 eV on V), with Bader's analysis of the density", "program": "our DFT code", "known_error": "In our tests on over 100 crystals, our DFT code's and VASP's mean charges of an element differed by 0.01 e in the median, and by about 0.3 e at most, in perchlorates, where our DFT code's match a calculation with all the electrons."}, "notes": ["Sites are numbered by element in the order of the structure's list, and are given only where an element's atoms differ by 0.05 e or more.", "A Bader charge is not an oxidation state: in a salt it's usually smaller, and in an alloy it also counts how the atoms share the space.", "Our own script averages the atoms' charges, and gives any maximum of the density on a bond between two like atoms of a non-metal or metalloid to those atoms.", "The remaining notes are on the crystal's structure and ground state.", "In our tests on oxides, the gap in r²SCAN with a U missed measured ones by 0.5 eV on average, and was about as often too wide as too narrow.", "r²SCAN+U can choose the wrong magnetic order, or give one to a crystal that really has none."], "structure": {"cell": {"a": 8.667, "b": 6.354, "c": 5.606, "beta": 129.81}, "sites": [["Ni", "2a", 0, 0, 0], ["Ni", "2a", 0.4834, 0, 0.73], ["V", "2a", 0.0346, 0, 0.5371], ["V", "2a", 0.5175, 0, 0.2851], ["O", "2a", 0.2924, 0, 0.7937], ["O", "2a", 0.3066, 0, 0.2967], ["O", "2a", 0.6581, 0, 0.1639], ["O", "2a", 0.684, 0, 0.6812], ["O", "4b", 0.4872, 0.3123, 0.7264], ["O", "4b", 0.4887, 0.3053, 0.2503]], "relaxed_in": "r²SCAN+U (U = 2.4 eV on Ni and 1 eV on V)", "starting_structure": "a calculated one from the Alexandria database"}, "values": {"mean_charges_e": {"Ni": 1.52, "V": 2.37, "O": -0.97}, "charges_of_unlike_sites_e": {"O1": -0.99, "O2": -0.94, "O3": -0.92, "O4": -0.91, "O5": -0.96, "O6": -1.05}, "mean_basin_volumes_Å3": {"Ni": 7.5, "V": 6.3, "O": 11.4}}, "ground_state": {"method": "r²SCAN+U", "program": "our DFT code", "energy_above_hull_meV_per_atom": 136, "magnetic_order": "ferromagnetic"}, "notes_on_the_results": {"notes": ["The remaining notes are on the crystal's structure and ground state.", "The crystal's relaxation began in space group I4_1md with 12 atoms in the primitive cell, and didn't keep that symmetry."]}, "run_times": {"this_property": ["Our DFT code, r²SCAN+U single point with Bader charges (24 atoms, 180 k-points, spin-polarised): 1.7 min on 16 vCPUs (AMD EPYC)."]}}